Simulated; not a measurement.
{"formula": "Rb2S3", "space_group": "Cmc2_1", "property": "band gap under pressure", "method": {"name": "r²SCAN+rVV10, from cells of slightly less and more volume with the shape and atoms relaxed, at 0 K", "program": "dft", "known_error": "In our tests of r²SCAN on nine mostly stiff crystals without moments, the gap's dE/d ln V was on average 1.0 eV from the measured one and its dE/dP 7 meV per GPa, though a soft crystal's error per GPa can be many times that."}, "notes": ["The remaining notes are on the crystal's structure and ground state.", "The gap in r²SCAN+rVV10 is typically 20 to 30% too narrow, by our tests."], "caution": "Some of these results are doubtful; see the notes after them.", "structure": {"cell": {"a": 7.449, "b": 10.387, "c": 7.616}, "sites": [["Rb", "4a", 0, 0.0733, 0], ["Rb", "4a", 0, 0.3957, 0.2258], ["S", "4a", 0, 0.2949, 0.6869], ["S", "8b", 0.2248, 0.3383, 0.8406]], "relaxed_in": "r²SCAN+rVV10", "starting_structure": "a measured one from the Crystallography Open Database"}, "values": {"gap_slope_with_pressure_meV_per_GPa": 6.8, "gap_slope_with_log_volume_eV": -0.13, "least_direct_gap_slope_with_log_volume_eV": -0.08, "hydrostatic_bulk_modulus_GPa": 18.4}, "ground_state": {"method": "r²SCAN+rVV10", "program": "dft", "energy_above_hull_meV_per_atom": 0, "band_gap_eV": 1.58, "magnetic_order": "none"}, "notes_on_the_results": {"notes": ["With 2% less and more volume (steps of 0.02 in ln V), and the shape and atoms relaxed, the pressure changes by +0.39 and −0.35 GPa, which is a bulk modulus of 18.4 GPa. Each 1% of volume changes a by 0.23%, b by 0.31% and c by 0.46%.", "The r²SCAN+rVV10 gap changes by +3 meV when squeezed and by −2 meV when stretched, so dE/d ln V is −0.13 eV and dE/dP is 6.8 meV per GPa.", "The least direct gap changes by +2 meV when squeezed and by −1 meV when stretched, so its dE/d ln V is −0.08 eV and its dE/dP is 4.4 meV per GPa.", "A slope of under 1 eV in the volume is within the method's error, so even its sign is unsure.", "The remaining notes are on the crystal's structure and ground state.", "Learned potentials relaxed some other structures of this formula and put them higher, and DFT didn't calculate them, so one may still be lower."]}, "run_times": {"this_property": ["r²SCAN+rVV10 relaxation in a fixed cell, 8 runs (10 atoms, 128 k-points): from 8 s (2 steps) to 17 s (5 steps) on 16 vCPUs (AMD EPYC), summing to 97 s.", "r²SCAN+rVV10 single point with band energies, 3 runs (10 atoms, 36 k-points, bands at 38 k-points): 14 to 21 s each on 4 vCPUs (AMD EPYC), summing to 52 s.", "Together these used 29 vCPU-minutes."]}}